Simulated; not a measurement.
{"formula": "Be4B", "space_group": "P4/nmm", "property": "Seebeck coefficient against doping and temperature", "of": {"carriers": "electrons"}, "method": {"name": "Boltzmann equation at a constant relaxation time, on HSE06's bands with spin–orbit coupling, as our own script fitted them to its levels and r²SCAN's", "program": "The DFT code and BoltzTraP2 26.3.1", "known_error": "In our tests on five undoped semimetals at 300 K, it had the wrong sign in two, and missed the measured coefficients by 8 to 79 μV/K, while it gave another, Fe₂VAl, a false gap of about 1 eV. In later tests with the DFT code on ScAs and WSi₂, whose bands overlap by over 1 eV, it had the right signs, and missed their small coefficients by up to 7 μV/K. Our only test on a doped crystal whose bands overlap by over 0.1 eV in r²SCAN was Cu₃SbSe₄, which is really a semiconductor, and there it missed measured coefficients by up to 370 μV/K."}, "notes": ["Each mass is that of one parabolic band with as many electrons and the same conductivity or Seebeck coefficient. Those are of the electrons alone, and count the undoped crystal's own among them. The Seebeck mass is null where no such band was found.", "The values without an axis are for grains of all orientations side by side.", "While one sign of carrier conducts, the coefficient depends on how the relaxation time changes with energy, and not on its length. The second set of values has scattering in proportion to the density of states, which in doped crystals missed measurements by more, nearly always falling short, and sometimes had the wrong sign. Among undoped semimetals it had the measured sign in CoSi, NbP, NbAs, TaAs and ScAs, but on r²SCAN's bands not in Fe₂VAl.", "Doping only moves the Fermi level in the static crystal's bands, which is crude at 10²¹ per cm³. Phonon drag and polarons are left out, and whether the crystal can be so doped or so heated isn't calculated."], "caution": "Some of these results are doubtful; see the notes after them.", "structure": {"origin_choice": 2, "cell": {"a": 3.349, "c": 6.998}, "sites": [["Be", "2a", 0.75, 0.25, 0], ["Be", "2c", 0.25, 0.25, 0.4809], ["Be", "4f", 0.75, 0.25, 0.3051], ["B", "2c", 0.25, 0.25, 0.1693]], "relaxed_in": "r²SCAN", "starting_structure": "a measured one from the Crystallography Open Database"}, "values": {"seebeck_coefficient_microvolt_per_K": null}, "ground_state": {"method": "r²SCAN", "program": "dft", "energy_above_hull_meV_per_atom": 16, "magnetic_order": "none"}, "notes_on_the_results": {"notes": ["The interpolation misses further points by about 19 meV and puts a band edge 157 meV beyond every calculated level, which is more than our check allows. So the figures are only a guide, and aren't counted as this crystal's values.", "The bands are r²SCAN's, corrected by a fit to HSE06's own levels at 108 k-points. Near the edges the fit misses a point that is left out of it by about 24 meV, on average.", "The bands have an overlap of 6.76 eV, against an overlap of 6.13 eV in r²SCAN with spin–orbit coupling. A narrow gap or an overlap can change much with the method, and these results with it.", "Within 0.3 eV of their bottom, the conduction bands have minima at M (one valley). Valleys with a barrier of under 15 meV between them count as one.", "BoltzTraP2 interpolated the bands from 815 k-points that symmetry leaves distinct, and misses further points in and around the overlap by about 19 meV.", "If the real crystal has a gap, even HSE06 may leave it too narrow or closed, since the structure was relaxed without one, which can move the bonds that set it.", "The undoped crystal's own electrons and holes change the coefficient by 10 μV/K or more up to 10²¹ per cm³ at 300 K, up to 10²¹ at 600 K and up to 10²¹ at 900 K, and the second set's often at heavier doping and lower temperature too. Those values, of which some even have their sign reversed, hang on the overlap, and on giving electrons and holes the same relaxation time.", "The undoped values hang on the overlap, and the coefficient above all on the assumption that electrons and holes have the same relaxation time. At 600 and 900 K the two sets disagree even in its sign, so the bands alone don't settle it.", "The highest power factor is sought among the dopings of 10¹⁷ to 10²¹ per cm³ that give the coefficient the carriers' own sign, and leave the Fermi level within 0.5 eV of the overlap. At 600 and 900 K there is no such doping. At 300 K its coefficient is under 100 μV/K in size, so the carriers' own conduction of heat would leave a poor thermoelectric."]}, "run_times": {"this_property": ["r²SCAN+SOC single point with band energies, 8 runs (10 atoms, 648 k-points): from 6 s (bands at 4 k-points) to 13 s (bands at 256 k-points) on 16 vCPUs (AMD EPYC), summing to 72 s.", "Gaussian-process model of a hybrid's correction to the bands, 5 runs: 1 to 2 s each on 4 vCPUs (AMD EPYC), summing to 8 s.", "HSE06+SOC single point with band energies, 4 runs (10 atoms, 108 k-points, light settings): from 14 s to 21 s (both of those: bands at 20 k-points) on 16 vCPUs (AMD EPYC), summing to 69 s.", "BoltzTraP2, band interpolation and Boltzmann transport (10 atoms, 14 bands, 815 irreducible k-points): 46 s on 4 vCPUs (AMD EPYC).", "BoltzTraP2, band interpolation and search for valleys (10 atoms, 14 bands, 815 irreducible k-points): 36 s on 4 vCPUs (AMD EPYC).", "Together these used 44 vCPU-minutes."]}}